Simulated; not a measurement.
{"formula": "Na2Sr3US6", "space_group": "C2/m", "property": "magnetic ground state among collinear orders", "method": {"name": "r²SCAN+rVV10", "program": "dft", "known_error": "On compounds of Ce, Yb and the actinides in our tests, it told rightly whether a magnet has a net moment or is an antiferromagnet in 29 of 41, and gave moments to 30 of 43 that have no magnetic order. Its competing phases and elements may have used any of our builds. Put on one zero, their energies agreed within 0.13 meV per atom in nine of ten, but about one magnetic run in fifty ended in another state."}, "notes": ["The moments are spins alone, and a site's is that within a sphere whose radius is about 0.4 of its atom's shortest bond.", "The values with spin–orbit coupling rest on a further run, with no atom moved and the spins started along c. All the others leave it out. A small change in an actinide's spin doesn't show that the coupling matters little.", "A partly filled 5f shell has several states in r²SCAN, and a calculation can end in one that is up to 0.1 eV per atom above the lowest, with another gap and another ranking of the magnetic orders.", "The moments on uranium are the spins alone, without the orbital moment, which opposes the spin and is usually as large or larger. The real moments on uranium, and their order, may be quite different, or they may vanish.", "The fillings of the 5f orbitals in these states weren't compared, so some of the difference between them may not be a coupling of the spins.", "r²SCAN puts the filled 5f levels of uranium too high and the empty ones too low, so the real gap may be much wider than r²SCAN's."], "caution": "Some of these results are doubtful; see the notes after them.", "values": {"magnetic_order": "antiferromagnetic", "kind_of_order_is_decided_in_this_method": true, "net_moment_μB_per_formula_unit": 0.0, "site_moments_μB": {"U": [1.93, -1.93]}, "with_spin_orbit": {"sizes_of_spin_moments_μB": {"U": 1.8}}, "without_it_on_the_same_k_points": {"sizes_of_spin_moments_μB": {"U": 1.93}}, "list_of_orders": [{"order": "spins opposed in none of the U–U pairs at 7.14 Å and 2/3 at 7.17 Å", "energy_meV_per_magnetic_atom": -76}, {"order": "spins opposed in all of the U–U pairs at 7.14 Å and none at 7.17 Å", "energy_meV_per_magnetic_atom": -75}, {"order": "the ground state's order (spins opposed in all of the U–U pairs at 7.14 Å and 2/3 at 7.17 Å)", "energy_meV_per_magnetic_atom": -71}, {"order": "parallel spins", "energy_meV_per_magnetic_atom": 0}]}, "structure": {"cell": {"a": 7.182, "b": 12.431, "c": 7.118, "beta": 109.43}, "sites": [["Na", "4g", 0, 0.1657, 0], ["Sr", "2c", 0, 0, 0.5], ["Sr", "4h", 0, 0.3275, 0.5], ["U", "2b", 0, 0.5, 0], ["S", "4i", 0.2683, 0, 0.2363], ["S", "8j", 0.2367, 0.3428, 0.2368]], "relaxed_in": "r²SCAN+rVV10", "starting_structure": "a calculated one from the Alexandria database"}, "ground_state": {"method": "r²SCAN+rVV10", "program": "dft", "energy_above_hull_meV_per_atom": 31}, "notes_on_the_results": {"notes": ["By their coarse meshes of k-points, the list's energies can be several meV off.", "Spins are opposed in all of the U–U pairs at 7.12 Å and in 2/3 at 7.18 Å. The spins form alternating (1 1 −1) layers, 5.3 Å apart. With its spins parallel, the net moment is 2.00 μB per formula unit, which counts the spin outside the spheres too.", "This is the lowest state found from seven collinear starts. The list's distances and energies, per U, are from rougher runs with fewer k-points, on the structure relaxed from parallel spins. With the two compared states relaxed and with the full k-points, this state lies 88 meV per U below parallel spins. The order that is lowest in the list was relaxed too, and ended clearly higher. The list leaves out further states, from −50 up."]}}